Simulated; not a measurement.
{"material": "perovskite SrTiO₃, as a (110) film clamped to the lattice of SrVO₃", "wanted": "its permittivity, soft modes and gap, as a capacitor's dielectric", "series": ["perovskite SrTiO₃, as a (hkl) film clamped to the lattice of SrVO₃: the film's plane changes", "perovskite SrTiO₃, as a (110) film clamped to the lattice of an electrode: the electrode changes"], "method": "Plane-wave PAW DFT in VASP 6.6.1 (a patched build, r10), at 0 K and without spin, in a neutral periodic cell, Sr₄Ti₄O₁₂. It has a cutoff of 600 eV, mostly the GW potentials, a correction for Pulay stress, and 16 k-points, moved a quarter of a step off Γ. The learned potential PET-MAD searched for distortions from 34 shaken starts, in 2 orientations, and PBEsol relaxed its lowest minimum. Each functional relaxed the atoms and the lattice itself, and went on downhill wherever a vibration at Γ was unstable, alone or with a strain, whose stiffness was taken from the learned potential. So only distortions with this cell's period were tried. The film is a bulk cell with no surfaces, which can stretch and shear out of its plane. Its strain is counted from the stress-free cell's lattice in the same functional, made cubic at its own volume, and is positive in tension. The electrode gives only its lattice, which is relaxed in that functional without spin. The misfit is between the two crystals' lattices, each averaged to its ideal phase's symmetry. Force constants are by central differences: along all 57 directions in PBEsol, and along the soft and polar ones (11 in r²SCAN+rVV10 and 12 in the LDA) in the others, with PBEsol's between the rest. Optical permittivities and Born charges are by perturbation theory, which VASP doesn't have for meta-GGAs. So each permittivity that is labelled r²SCAN+rVV10 has that functional's structure and forces, but PBEsol's optical part and Born charges on that structure. For fields of 1 MV/cm, the atoms are relaxed at fixed strain under the field's forces on their zero-field Born charges, with the symmetry that the field leaves. Gaps are on a finer mesh through Γ. A hybrid's is for the r²SCAN+rVV10 structure, as PBEsol's gap there plus the hybrid's change from it on a coarse mesh. The dielectric-dependent hybrid is PBE0 with its share of exact exchange set to 1 over PBEsol's mean optical permittivity there.", "definitions": "Permittivities are relative and at fixed strain, for one domain with classical ions at 0 K, and have no part from moving walls, hopping defects or carriers. a, b and c are the conventional axes of the ideal perovskite structure, as this cell deforms them. Where it shears them, values along a, b and c are along the three perpendicular directions that lie nearest to them. A mean is a third of the trace. A numerical range is for every force constant being 0.1 eV/Å² stiffer or softer, and a permittivity is given as over a value where a direction that carries a dipole is too flat to resolve. The permittivity between two fields is the change in electric displacement over the change in field, each applied to the relaxed cell. An axis's soft mode is the lowest transverse vibration that gives at least a tenth of the ions' permittivity along it, or else the one that gives most. Where several give about a tenth, a slight change in the forces can change which that is. Even with no strain, a film's plane can split equal vibrations, and so their share. A negative frequency is an imaginary one. A polar distortion is one that allows a polarisation which the ions on their ideal sites wouldn't, and may be only a dopant's off-centring. Shifts are from the nearest ideal sites, less the anions' mean shift. Their polarisation has no part from the electrons, and includes that of the atoms that move around a dopant or vacancy, which isn't ferroelectricity. Space groups hold within 0.012 Å, and coordinations are Hoppe's effective ones. A cell's framework is the bonds of the cations on Ti's sites, up to 1.3 times each one's mean length. The cell counts as its phase while it keeps most of the ideal framework's bonds, gains few others, and keeps roughly its shape, so it may be tilted, distorted, or rebuilt around a dopant.", "known_errors": ["Against measurements, where the first method is judged by marks that were set beforehand. In these checks alone, a cell with any polar distortion counts as having a 1/ε of 0, since none of the measured crystals is ferroelectric.", "1/ε of titanates and KTaO₃ at room temperature, in r²SCAN+rVV10, PBEsol and the LDA: 5 values are off by a mean 46%, 61% and 32%, or with signs −43%, −61% and −12% (mark 20%). That misses. Scored again afterwards, with each polar cell's own permittivity: 5 values are off by a mean 36%, 42% and 32%, or with signs −33%, −41% and −12%.", "1/ε of rutile, titanates and BaZrO₃ under 50 K, in r²SCAN+rVV10, PBEsol and the LDA: 6 values are off by a mean 32%, 49% and 31%, or with signs −27%, −49% and −2.7% (mark 20%). That misses.", "1/ε between undoped oxides or their axes, in r²SCAN+rVV10, PBEsol and the LDA: 20 changes are off by 23%, 24% and 26% of their mean size (mark 50%); the sign is right in 20, 20 and 20 of 20 (mark 80%). That passes. Scored again afterwards, with each polar cell's own permittivity: 20 changes are off by 24%, 26% and 26% of their mean size; the sign is right in 20, 19 and 20 of 20.", "Whether a crystal, alloy or strained film is ferroelectric when cold, in r²SCAN+rVV10, PBEsol and the LDA: it's right in 17, 15 and 17 of 19 (mark 80%). That passes.", "Anatase's soft mode under strain, with no measurement on strained rutile, in r²SCAN+rVV10, PBEsol and the LDA: 3 changes are off by 113%, 121% and 62% of their mean size (mark 50%); the sign is right in 3, 3 and 3 of 3 (mark 100%). That misses.", "SrTiO₃'s permittivity between ±1 MV/cm at room temperature, from a fit that is probably extrapolated, and which of two directions in rutile a field lowers more, in r²SCAN+rVV10, PBEsol and the LDA: 1 value is off by 39%, 54% and 17%, or with signs 39%, 54% and 17% (mark 30%); the sign is right in 1, 1 and 1 of 1 (mark 100%). That misses.", "Undoped oxides' soft modes at room temperature, in r²SCAN+rVV10, PBEsol and the LDA: 11 values are off by a mean 17%, 27% and 15%, or with signs −14%, −27% and −9% (mark 15%). That misses.", "Lattice constants from rutile to RuO₂, IrO₂ and SnO₂, in r²SCAN+rVV10, PBEsol and the LDA: 6 changes are off by 10%, 17% and 16% of their mean size (mark 20%); the sign is right in 6, 6 and 6 of 6 (mark 100%). That passes.", "Undoped oxides' lattice constants at room temperature, in r²SCAN+rVV10, PBEsol and the LDA: 12 values are off by a mean 0.2%, 0.3% and 1.2%, or with signs −0.2%, −0.3% and −1.2% (mark 0.5%). That passes.", "Undoped oxides' optical permittivity, which for the first method is PBEsol's on its structure, in r²SCAN+rVV10, PBEsol and the LDA: 7 values are off by a mean 15%, 16% and 15%, or with signs 15%, 16% and 15% (mark 10%). That misses.", "Undoped oxides' gaps, mostly optical ones, in HSE06, the dielectric-dependent hybrid, r²SCAN+rVV10, PBEsol and the LDA: 18 values are off by a mean 8%, 6%, 29%, 42% and 40%, or with signs −2.6%, 3.0%, −29%, −42% and −40% (mark 10%); 11 changes are off by 38%, 20%, 38%, 48% and 43% of their mean size (mark 50%); the sign is right in 10, 11, 10, 9 and 10 of 11 (mark 80%). That passes.", "Undoped SrTiO₃ is slightly ferroelectric here in r²SCAN+rVV10 and PBEsol, but not in the LDA, so a change that undoes this can raise its permittivity. The real crystal isn't polar even when cold, because of its ions' quantum motion, which is left out here.", "A ferroelectric cell's permittivity is that of one frozen domain. So a dopant or strain that makes it more polar can lower it here, and yet raise it at room temperature, by bringing the Curie point nearer. No such permittivity has a check against measurements.", "A finer k-mesh moved a soft mode's force constant by up to 0.1 eV/Å² in rutile, anatase and SrTiO₃, which is about 3% of a permittivity of 100, and 30% of one of 1,000. Equivalent axes can differ by as much. Four cases were repeated whole on finer meshes, which moved their gaps by under 1%.", "In the first 63 repeats in Quantum ESPRESSO, with other potentials, PBEsol's 1/ε differed by a median 3%. Soft crystals differed more: KTaO₃'s permittivity was about 330 here and 2,500 there, and BaO's 109 and 75.", "The learned potential slightly favours polar forms. Of the first 135 cells that were searched again from another seed, two ended lower, by 1 and 4 meV per formula unit. "], "doubts": ["Some of these results are doubtful; see the notes after them."], "static_permittivity_normal_to_the_film": {"r²SCAN+rVV10": 1250, "PBEsol": 336, "LDA": 422}, "static_permittivity_along_a_b_c": {"r²SCAN+rVV10": [860, 860, 115], "PBEsol": [410, 410, 129], "LDA": [424, 424, 101]}, "mean_static_permittivity": {"r²SCAN+rVV10": 610, "PBEsol": 316, "LDA": 317}, "principal_static_permittivities": {"r²SCAN+rVV10": [115, 463, 1250], "PBEsol": [129, 336, 483], "LDA": [101, 422, 427]}, "optical_permittivity_along_a_b_c": {"PBEsol on the r²SCAN+rVV10 structure": [6.32, 6.32, 6.32], "PBEsol": [6.26, 6.26, 6.3], "LDA": [6.38, 6.38, 6.33]}, "normal to the film": {"static_permittivity's_numerical_range": {"r²SCAN+rVV10": [870, 2210], "PBEsol": [301, 382], "LDA": [369, 492]}, "permittivity_between_fields_of_±1_MV_per_cm": {"r²SCAN+rVV10": 248, "PBEsol": 267, "LDA": 200}, "polarisation_gained_in_each_field_uC_per_cm2": {"r²SCAN+rVV10": [27.07, 16.72], "PBEsol": [35.23, 11.92], "LDA": [17.65, 17.65]}, "energy_stored_in_each_field_J_per_cm3": {"r²SCAN+rVV10": [5.84, 5.67], "PBEsol": [4.68, 4.75], "LDA": [6.57, 6.57]}}, "soft_mode_along_a_b_c_per_cm": {"r²SCAN+rVV10": [46, 46, 149], "PBEsol": [54, 54, 137], "LDA": [77, 77, 154]}, "its_share_of_the_ions'_permittivity": {"r²SCAN+rVV10": [0.73, 0.73, 0.84], "PBEsol": [0.35, 0.35, 0.8], "LDA": [0.5, 0.5, 0.76]}, "the_cell's_lowest_and_highest_optical_vibration_per_cm": {"PBEsol": [54, 844]}, "gap_eV": {"r²SCAN+rVV10": 2.39, "PBEsol": 2.05, "LDA": 2.03, "HSE06": 3.5, "dielectric-dependent hybrid": 3.41}, "dielectric-dependent_hybrid's_share_of_exact_exchange": 0.158, "space_group": {"r²SCAN+rVV10": "Imm2, with a polar distortion", "PBEsol": "Imm2, with a polar distortion", "LDA": "Imma"}, "a_b_c_A": {"r²SCAN+rVV10": [3.885, 3.885, 3.818], "PBEsol": [3.881, 3.881, 3.811], "LDA": [3.847, 3.846, 3.776]}, "angles_deg": {"r²SCAN+rVV10": [90.0, 90.0, 88.0], "PBEsol": [90.0, 90.0, 87.9], "LDA": [90.0, 90.0, 87.9]}, "volume_per_formula_unit_A3": {"r²SCAN+rVV10": 57.6, "PBEsol": 57.36, "LDA": 55.83}, "mean_polar_shift_of_Ti_along_a_b_c_A": {"r²SCAN+rVV10": [-0.015, -0.015, 0.0], "PBEsol": [-0.035, -0.035, 0.0], "LDA": [0.0, 0.0, 0.0]}, "polarisation_of_the_ions'_shifts_by_formal_charges_uC_per_cm2": {"r²SCAN+rVV10": 3.1, "PBEsol": 7.0, "LDA": 0.0}, "mean_angle_at_the_anions_that_join_octahedra_deg": {"r²SCAN+rVV10": 170.3, "PBEsol": 168.6, "LDA": 168.0}, "as_a_film": {"normal_along_a_b_c": [0.71, 0.71, 0.0], "electrode's_a_A": {"r²SCAN+rVV10": [3.818], "PBEsol": [3.811], "LDA": [3.776]}, "strain_of_a_that_sets_the_plane_percent": {"r²SCAN+rVV10": [-2.03], "PBEsol": [-2.11], "LDA": [-2.01]}, "mean_stress_in_the_plane_GPa": {"r²SCAN+rVV10": -7.7, "PBEsol": -7.2, "LDA": -7.4}, "energy_over_the_stress-free_cell_meV_per_formula_unit": {"r²SCAN+rVV10": 52.9, "PBEsol": 50.3, "LDA": 48.9}}, "what_explains_them_in_r²SCAN+rVV10": {"by_element": {"Sr": {"mean_bond_A": 2.702, "shortest_bond_A": 2.564, "coordination": 11.3, "largest_shift_A": 0.02, "mean_PBEsol_born_charge_along_a_b_c_e": [2.55, 2.55, 2.51]}, "Ti": {"mean_bond_A": 1.938, "shortest_bond_A": 1.92, "coordination": 6.0, "largest_shift_A": 0.02, "mean_PBEsol_born_charge_along_a_b_c_e": [7.2, 7.2, 7.38]}, "O": {"largest_shift_A": 0.21, "mean_PBEsol_born_charge_along_a_b_c_e": [-3.25, -3.25, -3.3]}}, "framework's_bonds": {"ideal": 24, "lost": 0, "new": 0}, "valence_edge": {"over_the_mean_potential_at_the_oxygen_cores_eV": 122.16, "elements'_shares": {"O": 0.97}}, "conduction_edge": {"over_the_mean_potential_at_the_oxygen_cores_eV": 124.55, "elements'_shares": {"Ti": 0.93}}}, "changes": {"from": "perovskite SrTiO₃, as a (110) film at 0% biaxial strain", "1000 over the static permittivity normal to the film": {"r²SCAN+rVV10": -1.3, "PBEsol": -1.4, "LDA": 1.3, "methods_agree_on_the_sign": "no", "note": "In r²SCAN+rVV10 this change is only an estimate, since a direction in the cell that it's compared with is too flat to resolve. With a force constant of 0.02 eV/Å² there, 1000 over that cell's permittivity is 2.1, but it could be from 0 to 2.9."}, "1000 over the mean static permittivity": {"r²SCAN+rVV10": 0.0, "PBEsol": -0.1, "LDA": 3.0, "methods_agree_on_the_sign": "too close to tell", "note": "In r²SCAN+rVV10 this change is only an estimate, since a direction in the cell that it's compared with is too flat to resolve. With a force constant of 0.02 eV/Å² there, 1000 over that cell's permittivity is 1.6, but it could be from 0 to 2.5."}, "the permittivity between fields of ±1 MV/cm normal to the film": {"r²SCAN+rVV10": -32.0, "PBEsol": -43.0, "LDA": -37.0, "methods_agree_on_the_sign": "yes"}, "the gap, in eV": {"r²SCAN+rVV10": 0.0, "PBEsol": -0.06, "LDA": 0.06, "HSE06": -0.01, "dielectric-dependent hybrid": -0.02, "methods_agree_on_the_sign": "no"}}, "r²SCAN+rVV10_structure": {"cell_A": [[3.884, 0.066, -3.818], [3.884, 0.066, 3.818], [-0.132, -7.769, 0.0]], "fractional_positions": {"Sr": "0.0002 0.0002 0.4997; 0.9987 0.9987 0.0012; 0.4987 0.4987 0.5012; 0.5002 0.5002 0.9997", "Ti": "0.9989 0.4984 0.7513; 0.9984 0.4989 0.2513; 0.4984 0.9989 0.7513; 0.4989 0.9984 0.2513", "O": "0.9823 0.5189 0.4994; 0.0189 0.4823 0.9994; 0.2694 0.2694 0.7309; 0.5189 0.9823 0.4994; 0.2319 0.2319 0.2678; 0.4823 0.0189 0.9994; 0.2320 0.7692 0.7494; 0.2692 0.7320 0.2494; 0.7692 0.2320 0.7494; 0.7319 0.7319 0.7678; 0.7320 0.2692 0.2494; 0.7694 0.7694 0.2309"}}, "notes_on_the_results": {"doubts": ["In r²SCAN+rVV10 a vibration that carries a dipole is so soft that the static permittivity normal to the film is uncertain by more than 20%.", "The functionals differ more than twofold on the static permittivity normal to the film.", "The cell has a polar distortion in r²SCAN+rVV10 and PBEsol but not in the LDA, so their static permittivities lie on opposite sides of a polar instability.", "In r²SCAN+rVV10 and PBEsol a field of 1 MV/cm seems to switch the cell to another polarisation or form, which may even lie slightly lower, so the permittivity between the fields includes that jump, and may not be reversible.", "In r²SCAN+rVV10 and PBEsol the cell is polar, so its permittivity may be a frozen ferroelectric's, and far from that at room temperature."]}, "run_times": ["a search with the learned potential PET-MAD, 3 runs (20 atoms): 65 to 157 s each on 16 vCPUs (AMD EPYC).", "PBEsol relaxation in VASP, 5 runs (20 atoms): 125 to 688 s each on 16 vCPUs (AMD EPYC).", "PBEsol forces on displaced atoms in VASP, 5 runs (20 atoms): 510 to 1,289 s each on 16 vCPUs (AMD EPYC, Intel Xeon).", "r²SCAN+rVV10 relaxation in VASP, 4 runs (20 atoms): 293 to 1,562 s each on 16 vCPUs (AMD EPYC, Intel Xeon).", "PBEsol permittivity and Born charges by perturbation theory in VASP, 3 runs (20 atoms): 413 to 1,308 s each on 16 vCPUs (AMD EPYC, Intel Xeon).", "r²SCAN+rVV10 forces on displaced atoms in VASP, 6 runs (20 atoms): 484 to 840 s each on 16 vCPUs (AMD EPYC, Intel Xeon).", "r²SCAN+rVV10 relaxation under constant forces in VASP, 3 runs (20 atoms): 1,219 to 2,477 s each on 16 vCPUs (AMD EPYC, Intel Xeon).", "r²SCAN+rVV10 levels on a fine mesh in VASP (20 atoms): 235 s on 16 vCPUs (AMD EPYC).", "PBEsol relaxation under constant forces in VASP, 2 runs (20 atoms): 448 to 525 s each on 16 vCPUs (AMD EPYC).", "PBEsol levels on a fine mesh in VASP, 3 runs (20 atoms): 162 to 251 s each on 16 vCPUs (AMD EPYC).", "LDA relaxation in VASP, 3 runs (20 atoms): 268 to 1,064 s each on 16 vCPUs (AMD EPYC, Intel Xeon).", "LDA forces on displaced atoms in VASP, 3 runs (20 atoms): 135 to 460 s each on 16 vCPUs (AMD EPYC).", "LDA permittivity and Born charges by perturbation theory in VASP (20 atoms): 524 s on 16 vCPUs (AMD EPYC).", "LDA relaxation under constant forces in VASP (20 atoms): 330 s on 16 vCPUs (Intel Xeon).", "LDA levels on a fine mesh in VASP (20 atoms): 326 s on 16 vCPUs (AMD EPYC).", "HSE06 single point in VASP, 2 runs (20 atoms): 371 to 425 s each on 32 vCPUs (AMD EPYC, Intel Xeon).", "dielectric-dependent hybrid single point in VASP (20 atoms): 418 s on 32 vCPUs (AMD EPYC)."]}